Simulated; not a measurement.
{"formula": "Co3Sn5Ge", "space_group": "C2/m", "property": "orbital make-up of the electronic states", "method": {"name": "r²SCAN, with Löwdin's projections of the states", "program": "our DFT code", "known_error": "In our tests on 61 crystals, our DFT code and VASP agreed within 0.05 eV on a centre and 1 point on a share nine times in ten, but another choice of orbitals often changes a share by 10 to 60% of itself, and typically moves a centre by 0.1 eV, or by 0.3 for an early metal's d and 0.7 for a metal's p."}, "notes": ["Our DFT code projects the states on free atoms' orbitals, made orthogonal by Löwdin's method, and our own script averages over energy, so counts and shares are approximate.", "A shell's centre is the mean energy of the middle 80% of its filled states, over all its element's atoms, and its marks are the means around their 10% and 90% points. Its count includes its share of the bonds, so a formally empty shell has one too.", "Energies are from the Fermi level, and states are counted down to −12 eV, or −17 for Sn 5s, Sn 5p, Ge 4s and Ge 4p. A shell may have gaps between its marks, so its centre is a mean and needn't be a level. Weight in a distant band can pull a mark far out, and the centre too.", "Densities of states are of both spins, and are converged to about 5%, except beside narrow peaks and in dips. Those at the Fermi level are averaged over about 0.1 eV, so beside a steep edge they take in its tail.", "The rest of the states lies in shells that aren't named, such as most elements' outer s, or in no orbital, as between the atoms. Most metals' empty p shells aren't projected on, so their neighbours' counts and shares take in part of that weight.", "These states are calculated without spin–orbit coupling, which would split Sn 5p.", "The remaining notes are on the crystal's structure and ground state.", "r²SCAN puts the magnetic metals Cr, Fe and Co too low in energy beside many of their compounds, so one that has been made can seem unstable, most of all where that element is among its competing phases. r²SCAN puts grey tin, the reference for Sn, about 0.1 eV per atom too far below white tin, the metal (against the real difference in Mehl et al., arXiv:2010.07168). So a metal's formation energy can be about 0.1 eV too high for each Sn atom, as our fit to measured intermetallics also finds, with a wide scatter. That changes its energy above the hull only where elemental Sn is a competing phase.", "r²SCAN can give a metal moments that are too large, or that the real one lacks, and can choose the wrong order."], "values": {"filled_shells": {"Co 3d": {"electrons_per_atom": 8.0, "centre_eV": -2.19, "lower_mark_eV": -3.7, "upper_mark_eV": -1.2}, "Sn 5s": {"electrons_per_atom": 1.6, "centre_eV": -7.39, "lower_mark_eV": -10.0, "upper_mark_eV": -3.4}, "Sn 5p": {"electrons_per_atom": 2.5, "centre_eV": -3.35, "lower_mark_eV": -8.0, "upper_mark_eV": -1.1}, "Ge 4s": {"electrons_per_atom": 1.6, "centre_eV": -8.52, "lower_mark_eV": -10.6, "upper_mark_eV": -4.4}, "Ge 4p": {"electrons_per_atom": 2.6, "centre_eV": -3.23, "lower_mark_eV": -7.1, "upper_mark_eV": -1.2}}, "states_at_the_fermi_level_per_eV_per_atom": 0.25, "mean_states_per_eV_per_atom_in_ranges_from_the_fermi_level": {"−1.5 to 0 eV": 0.61, "−0.3 to 0 eV": 0.18, "0 to 0.3 eV": 0.43, "0 to 1.5 eV": 0.54}, "shares_at_the_fermi_level_percent": {"Co 3d": 51, "Sn 5p": 34, "Sn 5s": 6, "Ge 4p": 5, "Ge 4s": 2, "the rest": 2}, "states_at_the_fermi_level_per_eV_per_atom_of_its_element": {"Co 3d": 0.39, "Sn 5s": 0.028, "Sn 5p": 0.16, "Ge 4s": 0.035, "Ge 4p": 0.11}}, "structure": {"cell": {"a": 10.832, "b": 8.729, "c": 9.088, "beta": 120.25}, "sites": [["Co", "2a", 0, 0, 0], ["Co", "2c", 0, 0, 0.5], ["Co", "4i", 0.3016, 0, 0.3151], ["Co", "4i", 0.3372, 0, 0.8264], ["Sn", "4g", 0, 0.2841, 0], ["Sn", "4i", 0.2337, 0, 0.0115], ["Sn", "4i", 0.4413, 0, 0.6358], ["Sn", "8j", 0.1732, 0.2178, 0.6601], ["Ge", "4i", 0.0853, 0, 0.3042]], "relaxed_in": "r²SCAN", "starting_structure": "a calculated one from the Alexandria database"}, "ground_state": {"method": "r²SCAN", "program": "our DFT code", "energy_above_hull_meV_per_atom": 110, "magnetic_order": "ferromagnetic"}, "notes_on_the_results": {"notes": ["Within 1.5 eV of the Fermi level the density of states, per eV and atom and averaged over about 0.1 eV, is highest (1.71) at the lower end of that range. Within 1.5 eV of the Fermi level it is lowest (0.16) at −0.20 eV."]}, "run_times": {"this_property": ["Our DFT code, r²SCAN single point with density of states (18 atoms, 6×6×6 k-mesh, 11×11×11 k-mesh for the density of states, spin-polarised): 5.8 min on 16 vCPUs (AMD EPYC)."]}}